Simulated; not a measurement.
{"fragment": "Al(CH3CH(CH2)CH3)I2", "formula": "AlC4H9I2", "abbreviations": {"CH3CH(CH2)CH3": "isobutyl, C4H9"}, "face": "θ-CuAl₂(101)", "about": "Part of a network of reactions for the thermal atomic layer deposition of CuAl2 on itself. The slab was cut from the crystal at rev-vdW-DF2's lattice (a = 6.044, c = 4.870 Å), and is 6.3 Å thick, with its lowest 42% of atoms held and Al and Cu outermost. In rev-vdW-DF2 its surface energy is 20% above that of the lowest face that was tried, (001), at chemical potentials midway between those of the film's equilibria with its two neighbouring solids. In rev-vdW-DF2's tests of this slab with Cl, CO and an adatom, a finer k-mesh than the energies' moved an energy of adsorption by up to 0.03 eV (2.5%), a wider cell (where the site was the same) by 0.01 eV (1.1%), and more held layers by 0.11 eV (10.4%), where the percentages are of those energies' mean size. By rev-vdW-DF2's static energies this ending would take up more Al even at the film's Al-poor limit, so a lone fragment here binds to a face that would probably be partly covered. The film is taken to be this form of the crystal, though it may grow in another, or be amorphous.", "method": "Plane-wave PAW DFT. rev-vdW-DF2 made the structures and vibrations, from starts that learned potentials proposed, and r²SCAN+rVV10, optB88-vdW and RPBE are single points on those structures. optB88-vdW is close kin to rev-vdW-DF2, so their agreement shows little, and RPBE has no dispersion, so it binds large fragments too weakly. A star marks what is adsorbed. Each fragment is alone in its cell on a clean face, where a film that grows is crowded and rough. Energies are electronic, with no zero-point energy unless they say so. The slab is Al48Cu24, with its lowest 30 atoms held, in a cell of 1.41 nm² by 25 Å, with a dipole correction. Its k-mesh is 2×2 shifted for structures and 3×3 shifted for energies, which are extrapolated from a Gaussian smearing of 0.2 eV. Each energy had a search for lower electronic states. rev-vdW-DF2's also tested for a magnet, and the other methods have spin only where it found one. Free molecules and solids were relaxed in rev-vdW-DF2 too, in cells and meshes of their own, and each method has one cutoff for them and the slab. Atoms count as bonded within 1.22 times the sum of their covalent radii plus 0.1 Å, and hollows of different stacking aren't told apart. Wavenumbers are with the slab held still, so by the reduced mass the stretch of a bond to one of its atoms is too low, by up to about half where that atom is much the lighter.", "search": "The learned potential PET-MAD relaxed 112 starts, which were made by docking it at random sites. It then tried 96 changes to the lowest. Another learned potential relaxed 144 more starts. DFT relaxed 5 of the proposed structures.", "known_errors": ["Against 9 binding energies of H, O and small molecules on Ru, Rh and Ir, derived from measurements, the mean absolute error was 0.33 eV (29% of the mean size) in rev-vdW-DF2, 0.49 (43%) in r²SCAN+rVV10, 0.33 (29%) in optB88-vdW and 0.29 (25%) in RPBE. In rev-vdW-DF2, all of them were too strong. RPBE's error is mostly that of NH₃ and two alkanes, which it binds too weakly or not at all. In rev-vdW-DF2, 7 differences between them of over 0.2 eV (0.61 on average) were 25% off, and 100% had the right sign. So rev-vdW-DF2 missed our pass mark (0.2 eV and 25%, with differences under 50% off and 85% right in sign). Trends between faces are barely tested. No measured case had a halogen, a precursor or a large ligand, or was on Mo or a compound.", "In all 26 whole reactions that were checked against tabulated enthalpies (of metal halides, carbonyls and RuO₄), all four methods put the way from the gaseous precursor to the film too far uphill, by a mean 1.6 to 1.9 eV a molecule (47% to 57% of the mean size). Their spread doesn't show this error, and how it's shared among the steps is unknown.", "A random 75 early fragments were searched again, about three times as hard and from another seed. In rev-vdW-DF2 that found a state over 0.1 eV lower (3% of a mean formation energy) in 6 of them, by at most 0.8 eV. The larger ones among them had had about 50 to 65 starts on PET-MAD, where later ones have 112."], "first_starts_that_became_something_else_on_PET-MAD": {"Al(CH3CH(CH2)CH3)I* + I*": 44, "Al(CH3CH(CH2)CH3)* + 2 I*": 4}, "adsorption_energy_eV": {"reaction": "Al(CH3CH(CH2)CH3)I2(g) → Al(CH3CH(CH2)CH3)I2*", "rev-vdW-DF2": -1.93, "r²SCAN+rVV10": -2.17, "optB88-vdW": -1.99, "RPBE": -0.66, "range": "1.51 eV, 89% of their mean size (0.24 eV without RPBE)", "signs": "agree"}, "formation_energy_eV": {"reaction": "Al(solid) + 4 CH4(g) + 2 HI(g) → Al(CH3CH(CH2)CH3)I2* + 4.5 H2(g)", "rev-vdW-DF2": -1.33, "r²SCAN+rVV10": -1.33, "optB88-vdW": -1.61, "RPBE": 0.58, "range": "2.19 eV, 181% of their mean size (0.28 eV without RPBE)", "signs": "differ, but only by RPBE's"}, "desorption": {"about": "Whole, by detailed balance with an ideal gas, assuming that every collision sticks with no barrier, on 15 sites a nm². It may react sooner. The adsorbate's atoms vibrate harmonically on a rigid slab, with imaginary modes and those under 50 cm⁻¹ raised to that, which understates the entropy of what is loosely bound.", "°C": [200, 300, 400], "rev-vdW-DF2_zero_point_change_on_adsorbing_eV": -0.01, "free_energy_of_adsorption_at_10_Pa_eV": {"rev-vdW-DF2": [-0.53, -0.25, 0.03], "r²SCAN+rVV10": [-0.77, -0.49, -0.21], "optB88-vdW": [-0.58, -0.3, -0.02], "RPBE": [0.75, 1.03, 1.31]}, "log10_rate_constant_per_s": {"rev-vdW-DF2": [-2.0, 1.4, 3.8], "r²SCAN+rVV10": [-4.6, -0.7, 2.0], "optB88-vdW": [-2.6, 0.9, 3.4], "RPBE": [11.6, 12.7, 13.4], "range": [16.2, 13.4, 11.4], "range_without_RPBE": [2.6, 2.1, 1.8]}}, "in_rev-vdW-DF2": {"bonded": "Al to 1 Cu; I to 1 Al (×2)", "bonds_to_the_slab_Å": {"Al1–Cu(s)": [2.37], "I15–Al(s)": [2.71], "I16–Al(s)": [2.94]}, "own_bonds_Å": {"Al1–C2": 1.98, "C2–C5": 1.54, "C5–C7": 1.53, "C5–C11": 1.53, "Al1–I15": 2.89, "Al1–I16": 2.73}, "bader_charge_e": -0.23, "bader_charges_e": {"Al1": 1.87, "C2": -0.67, "C5": 0.08, "C7": 0.03, "C11": 0.02, "I15": -0.69, "I16": -0.69}, "work_function_eV": {"clean": 4.6, "with_it": 4.5}, "d_band_centre_of_the_bonded_atoms_when_clean_eV": -3.3, "largest_move_of_a_slab_atom_Å": 0.27, "wavenumbers_cm-1": "18 22 26 44 50 58 63 76 81 112 120 158 191 245 254 271 339 376 417 614 647 802 894 930 939 988 1039 1132 1154 1177 1296 1298 1345 1362 1382 1425 1434 1445 1448 2799 2895 2916 2924 2950 2977 2987 2993 2996", "structure_Å": "Al1 0.00 0.00 1.96; C2 0.25 1.32 3.42; H3 -0.76 1.78 3.53; H4 0.47 0.82 4.38; C5 1.29 2.41 3.13; H6 1.17 2.75 2.07; C7 1.08 3.65 4.01; H8 1.81 4.43 3.77; H9 0.07 4.07 3.87; H10 1.19 3.39 5.07; C11 2.71 1.87 3.27; H12 2.91 1.03 2.59; H13 2.88 1.51 4.30; H14 3.46 2.66 3.06; I15 1.82 -2.17 2.55; I16 -2.37 -1.24 2.50; Cu(s) 0.34 0.25 -0.37; Al(s) 1.95 -1.53 -0.08; Al(s) -3.89 -1.35 -0.01"}, "doubts": ["Some of these results are doubtful; see the notes after them."], "notes_on_the_results": {"doubts": ["In DFT 3 of its 5 starts didn't stay whole, and the lowest of those became Al(CH3CH(CH2)CH3)I* + I*, so this minimum may be a high and short-lived one, whose energy is no guide to how strongly the face binds it."]}, "run_times": ["a search for a fragment's poses with the learned potential PET-MAD (88 atoms): 803 s on 16 vCPUs (Intel Xeon).", "relaxations with a learned potential, and not DFT (88 atoms): 32 s on one shared H100.", "rev-vdW-DF2 relaxation of a slab, 6 runs (72 to 88 atoms): 53 to 458 s each on 16 vCPUs (AMD EPYC, Intel Xeon).", "rev-vdW-DF2 single point on a slab, with a search for lower electronic states, 3 runs (72 to 88 atoms): 18 to 372 s each on 16 vCPUs (AMD EPYC, Intel Xeon).", "r²SCAN+rVV10 single point on a slab, with a search for lower electronic states, 2 runs (72 to 88 atoms): 195 to 322 s each on 16 vCPUs (Intel Xeon).", "optB88-vdW single point on a slab, with a search for lower electronic states, 2 runs (72 to 88 atoms): 32 to 53 s each on 16 vCPUs (AMD EPYC, Intel Xeon).", "RPBE single point on a slab, with a search for lower electronic states, 2 runs (72 to 88 atoms): 27 to 86 s each on 16 vCPUs (AMD EPYC, Intel Xeon).", "rev-vdW-DF2 force constants of an adsorbate by finite differences in the DFT code, 3 runs (88 atoms): 352 to 1,594 s each on 16 vCPUs (AMD EPYC, Intel Xeon)."]}